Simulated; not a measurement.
{"formula": "Ca2Ta2O7", "space_group": "C2/m", "property": "Seebeck coefficient against doping and temperature", "of": {"carriers": "electrons"}, "method": {"name": "Boltzmann equation at a constant relaxation time, on HSE06's bands with spin–orbit coupling, as our own script fitted them to its levels and r²SCAN's", "program": "The DFT code and BoltzTraP2 26.3.1", "known_error": "In our only tests with gaps over 1 eV in r²SCAN, on three oxides and TiCoSb, whose gaps reach 2.2 eV, it fell short of all 14 measured coefficients, typically by a third."}, "notes": ["BoltzTraP2 interpolated the bands from 233 k-points that symmetry leaves distinct, and misses further points near the edges by about 2 meV.", "Each mass is that of one parabolic band with as many electrons and the same conductivity or Seebeck coefficient.", "The values without an axis are for grains of all orientations side by side. In so low a symmetry the axes are the conductivity's principal ones, which are found anew at each doping and temperature.", "While one sign of carrier conducts, the coefficient depends on how the relaxation time changes with energy, and not on its length. The second set of values has scattering in proportion to the density of states, which in doped crystals missed measurements by more, nearly always falling short, and sometimes had the wrong sign.", "Doping only moves the Fermi level in the static crystal's bands, which is crude at 10²¹ per cm³. Phonon drag and polarons are left out, and whether the crystal can be so doped or so heated isn't calculated.", "The remaining notes are on the crystal's structure and ground state.", "In a wide-gap oxide of Ti, V, Nb, Ta, Mo or W, the gap in r²SCAN is typically 0 to 15% below the measured edge of absorption, by our tests."], "caution": "Some of these results are doubtful; see the notes after them.", "structure": {"cell": {"a": 6.709, "b": 9.698, "c": 5.514, "beta": 100.68}, "sites": [["Ca", "4g", 0, 0.3122, 0], ["Ta", "4i", 0.255, 0, 0.3906], ["O", "2c", 0, 0, 0.5], ["O", "4i", 0.4345, 0, 0.707], ["O", "8j", 0.2265, 0.1588, 0.2055]], "relaxed_in": "r²SCAN", "starting_structure": "a calculated one from the Alexandria database"}, "values": {"net_doping_per_cm3": [1e+18, 1e+19, 1e+20, 1e+21], "seebeck_coefficient_microvolt_per_K": {"300 K": [-754, -556, -358, -159], "600 K": [-784, -586, -387, -184], "900 K": [-804, -606, -407, -205]}, "seebeck_coefficient_with_scattering_by_density_of_states_microvolt_per_K": {"300 K": [-714, -515, -319, -137], "600 K": [-780, -582, -384, -186], "900 K": [-829, -633, -436, -241]}, "seebeck_coefficient_by_axis_microvolt_per_K": {"best conducting": {"300 K": [-755, -556, -358, -157], "600 K": [-781, -583, -384, -180], "900 K": [-799, -600, -402, -199]}, "second": {"300 K": [-746, -548, -350, -160], "600 K": [-795, -597, -398, -198], "900 K": [-827, -629, -430, -232]}, "third": {"300 K": [-757, -559, -362, -176], "600 K": [-804, -606, -407, -206], "900 K": [-827, -629, -430, -230]}}, "conductivity_over_relaxation_time_1e18_per_ohm_m_s": {"300 K": [0.0057, 0.057, 0.56, 5.1], "600 K": [0.0036, 0.036, 0.35, 3.2], "900 K": [0.0025, 0.025, 0.25, 2.3]}, "conductivity_over_relaxation_time_by_axis_1e18_per_ohm_m_s": {"best conducting": {"300 K": [0.014, 0.14, 1.4, 13], "600 K": [0.0088, 0.088, 0.87, 7.9], "900 K": [0.0061, 0.061, 0.6, 5.5]}, "second": {"300 K": [0.0016, 0.016, 0.16, 1.4], "600 K": [0.001, 0.01, 0.1, 0.95], "900 K": [0.0008, 0.008, 0.079, 0.74]}, "third": {"300 K": [0.0012, 0.012, 0.12, 1.1], "600 K": [0.00085, 0.0085, 0.085, 0.79], "900 K": [0.00066, 0.0066, 0.066, 0.62]}}, "fermi_level_above_the_conduction_band_bottom_eV": {"300 K": [-0.17, -0.11, -0.05, 0.02], "600 K": [-0.4, -0.27, -0.16, -0.03], "900 K": [-0.63, -0.45, -0.27, -0.08]}, "conductivity_mass_in_electron_masses": {"300 K": [5.0, 5.0, 5.0, 5.5], "600 K": [7.9, 7.9, 8.0, 8.8], "900 K": [11, 11, 11, 12]}, "seebeck_mass_in_electron_masses": {"300 K": [7.5, 7.5, 7.5, 6.6], "600 K": [4.8, 4.8, 4.7, 4.2], "900 K": [3.7, 3.7, 3.7, 3.3]}, "highest_power_factor_over_relaxation_time_1e10_W_per_m_K2_s": {"300 K": 13, "600 K": 11, "900 K": 9.6}, "doping_at_that_power_factor_per_cm3": {"300 K": 7e+20, "600 K": 8e+20, "900 K": 1e+21}, "seebeck_coefficient_at_that_power_factor_microvolt_per_K": {"300 K": -189, "600 K": -201, "900 K": -205}, "gap_of_these_bands_eV": 6.23}, "ground_state": {"method": "r²SCAN", "program": "dft", "energy_above_hull_meV_per_atom": 58, "magnetic_order": "none"}, "notes_on_the_results": {"notes": ["The bands are r²SCAN's, corrected by a fit to HSE06's own levels at 47 k-points. Near the edges the fit misses a point that is left out of it by about 4 meV, on average.", "The bands have a gap of 6.23 eV, against a gap of 5.09 eV in r²SCAN with spin–orbit coupling.", "Within 0.3 eV of their bottom, the conduction bands have minima at a point near k = (0.43, 0.01, −0.5) (2 valleys) and at Γ (one valley, 0.27 eV higher). Here k is in the reciprocal axes of the conventional cell. Valleys with a barrier of under 15 meV between them count as one.", "The highest power factor is sought among the dopings of 10¹⁷ to 10²¹ per cm³ that give the coefficient the carriers' own sign, and leave the Fermi level within 0.5 eV of the gap. At 900 K it is still rising at one of those limits.", "The remaining notes are on the crystal's structure and ground state.", "The crystal lies 58 meV per atom above another structure of this formula, one built by analogy with a form of Ca₂Nb₂O₇, in space group P2_1.", "Another structure of this formula, a measured one (COD 1001177) in space group Fd-3m, lies 42 meV per atom below the crystal."]}, "run_times": {"this_property": ["r²SCAN+SOC single point with band energies, 5 runs (11 atoms, 60 k-points): from 9 s (bands at 10 k-points) to 33 s (bands at 91 k-points) on 16 vCPUs (AMD EPYC), summing to 99 s.", "Gaussian-process model of a hybrid's correction to the bands, 3 runs: 2 s each on 4 vCPUs (AMD EPYC), summing to 6 s.", "HSE06+SOC single point with band energies, 2 runs (11 atoms, 3×3×3 k-mesh, light settings): 61 s (bands at 16 k-points) and 68 s (bands at 21 k-points) on 16 vCPUs (AMD EPYC).", "BoltzTraP2, band interpolation and Boltzmann transport (11 atoms, 12 bands, 233 irreducible k-points): 7 s on 4 vCPUs (AMD EPYC).", "BoltzTraP2, band interpolation and search for valleys (11 atoms, 12 bands, 233 irreducible k-points): 2 s on 4 vCPUs (AMD EPYC).", "Together these used 62 vCPU-minutes."]}}